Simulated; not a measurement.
{"formula": "KLiMoO4", "space_group": "Cc", "property": "electric field gradients and quadrupole couplings", "method": {"name": "r²SCAN", "program": "dft", "known_error": "In our tests on 74 crystals, 83 quadrupole couplings of various elements lay typically 10% from the measured ones, and within 25% four times in five, though small ones can be far off."}, "notes": ["The gradients are for atoms at rest. Vzz is the tensor's principal value of largest size. A coupling is the size of eQVzz/h, for the isotope's tabulated quadrupole moment Q (Stone, IAEA, INDC(NDS)-0833, 2021). A site's number counts its element's sites in the structure's order.", "The remaining notes are on the crystal's structure and ground state.", "In a wide-gap oxide of Ti, V, Nb, Ta, Mo or W, the gap in r²SCAN is typically 0 to 15% below the measured edge of absorption, by our tests."], "values": {"sites": {"K": {"Vzz_1e21_V_per_m2": 1.19, "asymmetry": 0.26, "isotope": "39K", "quadrupole_coupling_size_MHz": 1.73, "highest_NQR_line_MHz": 0.877}, "Li": {"Vzz_1e21_V_per_m2": -0.06, "asymmetry": 0.18, "Vzz_axis": "at 36° to its shortest bond (to O)", "isotope": "7Li", "quadrupole_coupling_size_MHz": 0.058, "highest_NQR_line_MHz": 0.029}, "Mo": {"Vzz_1e21_V_per_m2": 1.14, "asymmetry": 0.63, "isotope": "95Mo", "quadrupole_coupling_size_MHz": 0.606, "highest_NQR_line_MHz": 0.17}, "O1": {"Vzz_1e21_V_per_m2": 1.78, "asymmetry": 0.36, "isotope": "17O", "quadrupole_coupling_size_MHz": 1.1, "highest_NQR_line_MHz": 0.322}, "O2": {"Vzz_1e21_V_per_m2": 1.55, "asymmetry": 0.37, "isotope": "17O", "quadrupole_coupling_size_MHz": 0.957, "highest_NQR_line_MHz": 0.28}, "O3": {"Vzz_1e21_V_per_m2": 1.61, "asymmetry": 0.47, "isotope": "17O", "quadrupole_coupling_size_MHz": 0.996, "highest_NQR_line_MHz": 0.288}, "O4": {"Vzz_1e21_V_per_m2": 1.56, "asymmetry": 0.3, "isotope": "17O", "quadrupole_coupling_size_MHz": 0.966, "highest_NQR_line_MHz": 0.285}}}, "structure": {"cell": {"a": 9.404, "b": 5.518, "c": 9.803, "beta": 111.67}, "sites": [["K", "4a", 0, 0.2116, 0], ["Li", "4a", 0.1203, 0.2381, 0.3702], ["Mo", "4a", 0.2455, 0.2484, 0.7469], ["O", "4a", 0.101, 0.0693, 0.7721], ["O", "4a", 0.2079, 0.4418, 0.2663], ["O", "4a", 0.2482, 0.1939, 0.5704], ["O", "4a", 0.4262, 0.1743, 0.8803]], "relaxed_in": "r²SCAN", "starting_structure": "a calculated one from the Open Quantum Materials Database"}, "ground_state": {"method": "r²SCAN", "program": "dft", "energy_above_hull_meV_per_atom": 0, "magnetic_order": "none"}, "run_times": {"this_property": ["r²SCAN single point with electric field gradients (14 atoms, 192 k-points): 13 s on 16 vCPUs (Intel Xeon)."]}}